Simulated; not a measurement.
{"formula": "LaOs2Al2B", "space_group": "P4/mmm", "property": "optical response and colour of a metal", "method": {"name": "r²SCAN", "program": "dft", "known_error": "In our tests on 21 metals, its reflectance near 633 nm missed the measured one by 4 percentage points in the median, but by 19 to 28 in copper, TiN and AuAl₂, and in an earlier test by 38 in VN."}, "notes": ["The spectrum is that of independent particles, without local fields or spin–orbit coupling. The free electrons' damping isn't calculated, but taken as 0.1 eV. The transitions between bands are smeared by 0.1 eV, and their lifetimes, which would smooth peaks and dips, are left out.", "A reflectance is a flat surface's at normal incidence, and the colour is that of its mirror reflection in daylight. They and ε are means over polarisations. The film is free-standing and has that mean ε, and the sunlight is AM1.5G. The sphere is far smaller than the wavelength, and a value for a range is a mean over photon energy. The dip is the lowest clear local minimum from 390 to 750 nm, and its place is only rough.", "r²SCAN misplaces the f levels of La, so the transitions from or to them are unreliable.", "The lowest plasmon is taken as the first energy at which ε₁ rises through zero with an ε₂ under 2, or under 5 if that zero is sharp. The strongest peak of energy loss can lie far higher. Over 8 eV ε₁ often grazes zero, so the plasmon can be many eV wide, and another zero could have counted. Its energy hasn't been tested against measurement."], "values": {"unscreened_plasma_energy_of_free_electrons_eV": 2.81, "least_unscreened_plasma_energy_over_polarisations_eV": 2.59, "polarisation_of_plasmon_and_onset": "along c", "lowest_plasmon_eV": 15.09, "interband_onset_eV": null, "reflectance_percent": {"450 nm": 37, "550 nm": 41, "633 nm": 43, "650 nm": 44}, "permittivity_at_633_nm": {"ε1": 3.7, "ε2": 13}, "dip_in_reflectance": {"wavelength_nm": 410, "reflectance_percent": 33}, "interband_ε2": {"0.5 eV": 51, "0.75 eV": 40, "1 eV": 21, "1.25 eV": 21, "1.5 eV": 15, "2 eV": 13, "3 eV": 8.2, "5 eV": 12}, "colour_CIELAB": {"L*": 71, "a*": -1, "b*": 5, "C*": 5}, "sunlight_absorbed_by_an_opaque_piece_percent": 52, "daylight_through_a_10_nm_film_percent": 34, "width_of_hyperbolic_range_eV": 0.0, "absorption_of_a_small_sphere_in_water_um2_per_um3": {"400 to 700 nm": 16, "700 to 1350 nm": 7.3}, "mean_interband_ε2_from_800_to_2500_nm": 28}, "structure": {"cell": {"a": 4.231, "c": 5.655}, "sites": [["La", "1a", 0, 0, 0], ["Os", "2e", 0, 0.5, 0.5], ["Al", "2h", 0.5, 0.5, 0.2447], ["B", "1b", 0, 0, 0.5]], "relaxed_in": "r²SCAN", "starting_structure": "a calculated one from the Open Quantum Materials Database"}, "ground_state": {"method": "r²SCAN", "program": "dft", "energy_above_hull_meV_per_atom": 0, "magnetic_order": "none"}, "notes_on_the_results": {"notes": ["The free electrons' plasma energy is 2.81 eV (2.6 across c and 3.2 along c). The plasmon is given for light polarised along c, where the crystal conducts best. That polarisation's ε₁ first rises through zero at 1.57 eV, but with an ε₂ of 8.6 that is too damped to count as a plasmon. The lowest zero that is sharp, or has little loss, is the plasmon at 15.09 eV.", "Up to 8 eV, the mean ε₂ of the transitions between bands has a local peak of 12 at 5.2 eV. For light polarised along c, the ε₂ of the transitions between bands is already over 1 at 0.3 eV, the lowest energy that is looked at, so no onset is given. A clear window, in which it stays under 1 just above the plasmon, is looked for only where the plasmon lies under 5 eV.", "At 633 nm, depending on the polarisation, it reflects 45% across c and 40% along c, a contrast of 5 points.", "Between 0.5 and 5 eV, a small sphere of it in water absorbs with its most prominent peak at 2.76 eV, where its cross-section for each volume is 21 μm² per μm³ and ε is 2.4 + 10i for the polarisation that absorbs most. By 5 eV that cross-section has risen further, to 37. The sphere's plasmon needs ε₁ near −3.5 and a small ε₂.", "From 0.91 eV to 1.57 eV, ε₁ is negative for one polarisation and positive for another, and that is the widest of several such stretches. But to count as hyperbolic it has to be larger in size than ε₂ in both, and no such range is 0.05 eV wide. Within that stretch it comes nearest at 1.04 eV, where ε is 8.3 + 22i across c and −12 + 23i along c."]}, "run_times": {"this_property": ["r²SCAN single point with independent-particle optics (6 atoms, 576 k-points, 53 empty bands): 6.2 min on 4 vCPUs (AMD EPYC)."]}}